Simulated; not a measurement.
{"formula": "GeSi", "space_group": "F-43m", "property": "a dopant's or impurity's charge states, levels and formation energy", "of": {"defect": "interstitial P"}, "series": ["Guests between the atoms in GeSi (F-43m)", "P between the atoms in different crystals"], "results": {"r²SCAN": {"method": {"name": "r²SCAN supercell at one k-point, searched from several starting structures in PBEsol, corrected for its size, and set against HSE06's band edges, with the energies of the states that are stable or nearly so from a larger supercell of 128 atoms at four k-points", "program": "VASP 6.6.1 for the supercells and the alignment of the band edges, and our DFT code for the host's permittivities, gap in HSE06 and competing phases, with our own scripts for the search, the relaxations and the size correction", "known_error": "As it's run here, against 10 measured levels of interstitials (all in Si or Ge), this method was 0.08 eV off on average, or 7% of the gap (18% at worst), where guessing mid-gap is 27% off. Any that it didn't find in the gap (2) count as at its edge. That passed our mark. The tests of the method as it's run here weren't blind: the calculation, and our rules for which values count, were refined after results on those cases had been seen, though nothing was fitted to them. Formation energies were checked only for 8 interstitial 3d metals in Si, and were 0.43 eV (16%) from measured ones on average, and mostly too low.", "formation_energies": "They are VASP's, all lowered by 0.03 eV, which is our DFT code's difference from it on single points at a charge of 0, each with its own elements. That is because VASP's PAW files here are lighter."}, "values": {"host_band_gap_in_HSE06_eV": 1.09, "stable_charges": [1, 0, -1], "transition_levels": [{"charges": "+1/0", "above_valence_band_eV": 0.48, "below_conduction_band_eV": 0.62}, {"charges": "0/-1", "above_valence_band_eV": 0.66, "below_conduction_band_eV": 0.43}], "formation_energy_with_fermi_level_at_valence_band_top_eV": {"+1": 3.43, "0": 3.91, "-1": 4.57}, "formation_energy_with_fermi_level_in_mid_gap_eV": 3.91, "growth_for_these_energies": {"favours_the_defect": "most", "chemical_potentials_from_elements_at_0_K_eV": {"P": -0.36}, "in_equilibrium_with": ["the phases into which the crystal would decompose, in its place", "elemental Si", "solid SiP from the Materials Project"]}, "unpaired_electrons": {"+1": 0, "0": 1, "-1": 0}, "capture_of_a_carrier": {"check_of_the_relaxation_energy": {"method": "r²SCAN in VASP, on its own structures, corrected for each cell's size", "in_the_first_supercell_at_one_k_point_eV": 0.52, "in_128_atoms_with_four_k_points_eV": 0.43, "note": "If the defect's level is nearly degenerate, those four can hide a real Jahn–Teller distortion, and that cell's value may itself be too low."}, "charge_before": 1, "captures": "electron", "zero_phonon_line_eV": 0.62, "relaxation_energy_eV": 0.52, "mean_phonon_energy_meV": null, "huang_rhys_factor": null, "classical_barrier_to_nonradiative_capture_eV": null, "emission_peak_if_radiative_eV": null, "emission_width_at_300_K_eV": null}}, "bader_charges": {"method": "Bader's partition of r²SCAN's density in our DFT code, on VASP's structures and spins, in units of e. They are usually much smaller than formal charges.", "by_the_cell's_charge": {"+1": {"guest": -0.9, "nearest_neighbours": [{"element": "Ge", "count": 3, "mean_charge": -0.19, "in_the_perfect_crystal": -0.34}, {"element": "Si", "count": 3, "mean_charge": 0.38, "in_the_perfect_crystal": 0.34}]}, "0": {"guest": -0.93, "nearest_neighbours": [{"element": "Ge", "count": 1, "mean_charge": -0.23, "in_the_perfect_crystal": -0.34}, {"element": "Si", "count": 1, "mean_charge": 0.6, "in_the_perfect_crystal": 0.34}]}, "−1": {"guest": -1.24, "nearest_neighbours": [{"element": "Ge", "count": 1, "mean_charge": -0.4, "in_the_perfect_crystal": -0.34}, {"element": "Si", "count": 2, "mean_charge": 0.72, "in_the_perfect_crystal": 0.34}]}}}, "second_code": {"method": "Our DFT code repeated the stable states in r²SCAN as single points on VASP's structures and spins, with its own PAW files and its own energies of the elements. It then searched each for a lower electronic state, with the spin free and the atoms held. The structures, the band edges, any change in a larger supercell and any hydrogen-like estimate are taken from the first calculation, so those aren't checked.", "levels_above_valence_band": {"(+1/0)": {"VASP_eV": 0.48, "dft_eV": 0.49, "difference_as_percent_of_the_gap": 1.3}, "(0/−1)": {"VASP_eV": 0.66, "dft_eV": 0.65, "difference_as_percent_of_the_gap": -0.5}}, "formation_energy_from_the_elements_in_mid_gap": {"VASP_eV": 3.58, "dft_eV": 3.55, "difference_as_percent": -0.8}, "search_by_charge": {"+1": "It found no state more than 0.05 eV lower.", "0": "It found no state more than 0.05 eV lower.", "−1": "It found no state more than 0.05 eV lower."}}, "g0w0": {"method": "Our DFT code ran G₀W₀ from r²SCAN, without spin–orbit coupling, on the host's own cell, with a k-mesh of 4×4×4, and on the defect's closed shells, with the supercell's 54 sites and one k-point. A closed shell's quasiparticle gives the level with the atoms held, and our own code corrects that for the cell's size, taking its charge as a point. VASP's energy of the relaxation that follows is added where an electron leaves, and subtracted where one arrives. A level that takes several electrons at once is the mean of its steps. These levels weren't converged in the cell's size or checked against measurements, and a d or f level can depend strongly on the functional from which G₀W₀ starts.", "host's_gap_eV": 1.18, "levels": {"(+1/0)": {"r²SCAN's_level_as_percent_of_HSE06's_gap": 44, "G₀W₀'s_level_above_its_valence_band_eV": 0.55, "as_percent_of_its_gap": 47, "steps": [{"from_charge": 1, "to_charge": 0, "G₀W₀'s_level_with_the_atoms_held_eV": 1.0, "r²SCAN's_relaxation_energy_eV": 0.52, "change_in_a_larger_supercell_eV": 0.07}]}, "(0/−1)": {"r²SCAN's_level_as_percent_of_HSE06's_gap": 60, "G₀W₀'s_level_above_its_valence_band_eV": 0.72, "as_percent_of_its_gap": 62, "steps": [{"from_charge": -1, "to_charge": 0, "G₀W₀'s_level_with_the_atoms_held_eV": 0.55, "doubt": "Relaxed from its copy nearest the initial structure, the final state lies 0.08 eV higher in this supercell, so the relaxation energy is unsure by at least that difference.", "change_in_a_larger_supercell_eV": -0.05}]}}}}, "HSE06": {"method": {"name": "HSE06 supercell at one k-point, with the atoms relaxed from where r²SCAN left them after a search in PBEsol, and corrected for its size, with r²SCAN's changes of energy in a larger supercell of 128 atoms at four k-points", "program": "Our DFT code, after the semilocal runs in VASP 6.6.1, with our own scripts for the search, the relaxations and the size correction", "known_error": "As it's run here, against 9 measured levels of interstitials (all in Si or Ge), this method was 0.13 eV off on average, or 12% of the gap (28% at worst), where guessing mid-gap is 26% off. Any that it didn't find in the gap (2) count as at its edge. That missed our pass mark, since it lacked over a fifth of the levels. It gave no value for 1 more. The tests of the method as it's run here weren't blind: the calculation, and our rules for which values count, were refined after results on those cases had been seen, though nothing was fitted to them."}, "values": {"host_band_gap_eV": 1.09, "stable_charges": [1, 0, -1], "transition_levels": [{"charges": "+1/0", "above_valence_band_eV": 0.41, "below_conduction_band_eV": 0.68}, {"charges": "0/-1", "above_valence_band_eV": 0.68, "below_conduction_band_eV": 0.42}]}}, "DD-RSH-CAM": {"method": {"name": "DD-RSH-CAM supercell at one k-point, with the atoms relaxed from where r²SCAN left them after a search in PBEsol, and corrected for its size, with r²SCAN's changes of energy in a larger supercell of 128 atoms at four k-points", "program": "Our DFT code, after the semilocal runs in VASP 6.6.1, with our own scripts for the search, the relaxations and the size correction", "known_error": "As it's run here, against 9 measured levels of interstitials (all in Si or Ge), this method was 0.23 eV off on average, or 20% of the gap (54% at worst), and mostly too high, where guessing mid-gap is 26% off. Any that it didn't find in the gap (2) count as at its edge. That missed our pass mark, since it lacked over a fifth of the levels. It gave no value for 1 more. The tests of the method as it's run here weren't blind: the calculation, and our rules for which values count, were refined after results on those cases had been seen, though nothing was fitted to them."}, "values": {"host_band_gap_eV": 1.01, "stable_charges": [1, 0, -1], "transition_levels": [{"charges": "+1/0", "above_valence_band_eV": 0.48, "below_conduction_band_eV": 0.53}, {"charges": "0/-1", "above_valence_band_eV": 0.59, "below_conduction_band_eV": 0.42}], "capture_of_a_carrier": {"check_of_the_relaxation_energy": {"method": "r²SCAN in VASP, on its own structures, corrected for each cell's size", "in_the_first_supercell_at_one_k_point_eV": 0.52, "in_128_atoms_with_four_k_points_eV": 0.43, "note": "If the defect's level is nearly degenerate, those four can hide a real Jahn–Teller distortion, and that cell's value may itself be too low."}, "charge_before": 1, "captures": "electron", "zero_phonon_line_eV": 0.53, "relaxation_energy_eV": null, "mean_phonon_energy_meV": null, "huang_rhys_factor": null, "classical_barrier_to_nonradiative_capture_eV": null, "emission_peak_if_radiative_eV": null, "emission_width_at_300_K_eV": null}}}}, "formation_energy_from_the_elements_in_mid_gap": {"about": "The guest comes from its element at 0 K, and any atom that it replaces returns to its own, so no compound limits their chemical potentials. The Fermi level is in the middle of HSE06's gap, and each method has its own lowest charge there. The elements have r²SCAN's structures and magnetic orders in each method, but for weak moments and moves worth under 0.05 eV, and any change that r²SCAN found in a larger supercell is added in each. Unless it's noted otherwise, the r²SCAN and rev-vdW-DF2 values are VASP's, shifted by our DFT code's difference from it on single points in r²SCAN. The HSE06 value comes from the same code and supercells as its levels, with no dispersion forces. The rev-vdW-DF2 value comes from single points in VASP on r²SCAN's structures and spins, at each charge within 0.5 eV of the lowest in r²SCAN. HSE06's and rev-vdW-DF2's formation energies haven't been checked against measurements. The charge in mid-gap is 0 in r²SCAN, 0 in HSE06, −1 in rev-vdW-DF2.", "r²SCAN": {"program": "VASP, shifted towards our DFT code", "charge": 0, "energy_eV": 3.55}, "HSE06": {"program": "our DFT code", "charge": 0, "energy_eV": 3.54, "by_charge_with_fermi_level_at_valence_band_top_eV": {"+1": 3.13, "0": 3.54, "−1": 4.22}}, "rev-vdW-DF2": {"program": "VASP, shifted towards our DFT code", "charge": -1, "energy_eV": 3.25}, "agreement": {"on_the_sign": "they agree", "spread_eV": 0.3, "spread_as_percent_of_the_mean_size": 9}}, "explaining_quantities": {"about": "These are for the first supercell, and the charges that came out stable, except those whose energy is only an estimate. Each functional relaxes from the last one's structure, and stops once it's predicted to gain under 8 meV more (16 in r²SCAN, after its first step), so distances may be a few hundredths of an Å off its own minimum, or still the last one's. One k-point can split bonds that should be equal, by as much as 6% for a soft centre in a narrow gap, and so a splitting of that size doesn't show a real distortion. A guest's move off its site may be false too. Orbitals are Kohn–Sham ones at the supercell's one k-point, which misses the band edges, and count from that functional's own valence-band top with no correction for the cell's charge, so they aren't transition levels. The nearest atoms needn't all be bonded.", "host_band_edges_on_r²SCAN's_structure_with_the_mean_potentials_aligned": {"r²SCAN": {"valence_band_top_eV": 0.0, "conduction_band_bottom_eV": 0.78}, "HSE06": {"valence_band_top_eV": -0.21, "conduction_band_bottom_eV": 0.89}}, "host_static_permittivity_in_r²SCAN_principal_values": [13.0, 13.0, 13.0], "r²SCAN": {"moments_and_shares": "within VASP's atomic spheres", "by_charge": {"+1": {"no_atom_moved_in_this_functional": true, "nearest_atoms_Å": {"Si": [2.32, 2.34, 2.36], "Ge": [2.45, 2.49, 2.5]}, "the_cell's_moment_μB": 0, "highest_filled_orbital": {"eV": -0.26, "percent_on_the_guest": 0}, "lowest_empty_orbital": {"eV": 0.82, "percent_on_the_guest": 14}}, "0": {"nearest_atoms_Å": {"Si": [2.18, 2.69], "Ge": [2.22, 2.87]}, "largest_move_of_a_host_atom_Å": 0.76, "the_cell's_moment_μB": 1, "moment_on_the_guest_μB": 0.27, "highest_filled_orbital": {"eV": -0.18, "percent_on_the_guest": 20}, "lowest_empty_orbital": {"eV": 0.61, "percent_on_the_guest": 37}}, "-1": {"nearest_atoms_Å": {"Si": [2.12, 2.47, 2.66], "Ge": [2.48]}, "largest_move_of_a_host_atom_Å": 1.2, "the_cell's_moment_μB": 0, "highest_filled_orbital": {"eV": 0.18, "percent_on_the_guest": 26}, "lowest_empty_orbital": {"eV": 1.29, "percent_on_the_guest": 0}}}}, "HSE06": {"moments_and_shares": "Hirshfeld's and Voronoi's, in our DFT code", "by_charge": {"+1": {"nearest_atoms_Å": {"Si": [2.32, 2.34, 2.37], "Ge": [2.45, 2.48, 2.49]}, "largest_move_of_a_host_atom_Å": 0.21, "the_cell's_moment_μB": 0, "highest_filled_orbital": {"eV": -0.33, "percent_on_the_guest": 1}, "lowest_empty_orbital": {"eV": 1.2, "percent_on_the_guest": 9}}, "0": {"nearest_atoms_Å": {"Si": [2.18, 2.69], "Ge": [2.22, 2.88]}, "largest_move_of_a_host_atom_Å": 0.75, "the_cell's_moment_μB": 1, "moment_on_the_guest_μB": 0.44, "highest_filled_orbital": {"eV": -0.2, "percent_on_the_guest": 32}, "lowest_empty_orbital": {"eV": 0.95, "percent_on_the_guest": 34}}, "-1": {"nearest_atoms_Å": {"Si": [2.12, 2.47, 2.67], "Ge": [2.46]}, "largest_move_of_a_host_atom_Å": 1.17, "the_cell's_moment_μB": 0, "highest_filled_orbital": {"eV": 0.21, "percent_on_the_guest": 25}, "lowest_empty_orbital": {"eV": 1.63, "percent_on_the_guest": 1}}}}, "DD-RSH-CAM": {"moments_and_shares": "Hirshfeld's and Voronoi's, in our DFT code", "by_charge": {"+1": {"no_atom_moved_in_this_functional": true, "nearest_atoms_Å": {"Si": [2.32, 2.34, 2.36], "Ge": [2.45, 2.49, 2.5]}, "the_cell's_moment_μB": 0, "highest_filled_orbital": {"eV": -0.3, "percent_on_the_guest": 1}, "lowest_empty_orbital": {"eV": 1.13, "percent_on_the_guest": 9}}, "0": {"nearest_atoms_Å": {"Si": [2.19, 2.69], "Ge": [2.23, 2.87]}, "largest_move_of_a_host_atom_Å": 0.75, "the_cell's_moment_μB": 1, "moment_on_the_guest_μB": 0.42, "highest_filled_orbital": {"eV": -0.19, "percent_on_the_guest": 30}, "lowest_empty_orbital": {"eV": 0.86, "percent_on_the_guest": 34}}, "-1": {"nearest_atoms_Å": {"Si": [2.12, 2.47, 2.66], "Ge": [2.47]}, "largest_move_of_a_host_atom_Å": 1.18, "the_cell's_moment_μB": 0, "highest_filled_orbital": {"eV": 0.18, "percent_on_the_guest": 24}, "lowest_empty_orbital": {"eV": 1.53, "percent_on_the_guest": 1}}}}}, "structure": {"host": {"relaxed_in": "r²SCAN", "relaxed_by": "our DFT code", "cell": {"a": 5.547}, "sites": [["Ge", "4a", 0, 0, 0], ["Si", "4c", 0.25, 0.25, 0.25]], "starting_structure": "a calculated one from the Materials Project"}, "defect_in_r²SCAN": {"supercell_vectors_Å": [[-8.32, 0.0, 8.32], [0.0, 8.32, 8.32], [-8.32, 8.32, 0.0]], "the_16_nearest_atoms_from_the_guest_by_charge_Å": {"+1": [["Si", 2.16, 0.56, -0.63], ["Si", -0.66, 0.57, 2.17], ["Si", -0.64, -2.19, -0.62], ["Ge", 0.75, 2.2, 0.78], ["Ge", 0.76, -0.83, -2.22], ["Ge", -2.23, -0.82, 0.77], ["Ge", -1.99, 1.94, -1.98], ["Si", -0.68, 3.45, -0.66], ["Si", -0.67, 0.62, -3.48], ["Si", -3.49, 0.62, -0.65], ["Si", 2.09, -2.16, 2.11], ["Ge", 0.74, -0.8, 3.54], ["Ge", 3.53, -0.81, 0.76], ["Ge", 0.73, -3.58, 0.75], ["Ge", 3.49, 2.02, -2.08], ["Ge", -2.1, 2.02, 3.51]], "0": [["Si", 1.55, 0.07, -1.53], ["Ge", -0.59, 2.05, 0.6], ["Si", -1.86, 0.5, 1.88], ["Ge", -0.26, -1.08, -2.65], ["Ge", 2.66, -1.08, 0.3], ["Si", -1.64, -2.24, -1.05], ["Si", 1.06, -2.25, 1.67], ["Ge", -3.09, -0.92, 0.36], ["Ge", -0.34, -0.91, 3.11], ["Ge", -0.29, -3.69, 0.31], ["Si", -1.72, 3.22, -1.1], ["Si", 1.11, 3.21, 1.74], ["Ge", 2.47, 1.98, -2.45], ["Si", -1.66, 0.44, -3.87], ["Si", 3.89, 0.44, 1.68], ["Ge", -3.07, 1.78, -2.46]], "-1": [["Si", -0.6, -1.99, 0.43], ["Si", 2.27, 0.92, 0.31], ["Ge", 1.66, -0.01, -1.84], ["Si", -0.45, 0.92, -2.45], ["Ge", -1.97, -0.54, 1.78], ["Ge", 0.9, 2.3, 1.71], ["Ge", -1.87, 2.27, -1.07], ["Si", -0.52, 0.88, 3.05], ["Si", -3.26, 0.88, 0.34], ["Si", -0.5, 3.69, 0.32], ["Ge", 0.92, -3.29, 1.68], ["Ge", -1.87, -3.27, -1.11], ["Si", 2.32, -2.08, -2.49], ["Ge", 3.65, -0.5, 1.68], ["Si", 2.28, -1.88, 3.08], ["Ge", -1.86, -0.49, -3.82]]}}}, "notes": {"on all the methods": ["Charges from +1 to −3 were calculated, in a supercell of 54 atoms whose images lie 11.8 Å apart. There, at one mean-value k-point, away from Γ, VASP relaxed 67 defect structures with PBEsol, and then, with r²SCAN, the best at each charge that the defect held. A relaxation stops, often at its first step in the second functional, once it is predicted to gain under 4 meV more in the first or 8 meV in the second (16 after its first step), and that gain is counted. One that runs out of steps may have up to 50 meV left. The size correction (after Kumagai and Oba) uses a static permittivity of 13.0. Of the structures in PBEsol, 36 began from random places, at charges of +1, 0 and −1. Where PBEsol left other forms near the best there, the lowest few were relaxed in r²SCAN too. Last, four in PBEsol began from the best structure of a nearby charge. That stage, with its finds carried to nearby charges, lowered the first supercell's own state by 0.11 eV at 0. Since the first supercell's size can decide between close structures, three more of them, at a charge of −1, were relaxed in r²SCAN in a larger one too. No clearly lower state came of that.", "Only its likeliest places and some random ones were calculated, so a lower one may have been missed.", "A guest that takes a host atom's site, and leaves that atom between the others, can count as this defect too, but the search often misses such forms. The values aren't compared with those of the two as separate defects, which may cost less.", "Only the nearest neighbours are listed, so longer bonds may be left out.", "Every value leaves out spin–orbit coupling, which in r²SCAN narrows the host's gap by 0.06 eV (7%).", "The host was relaxed with its symmetry kept. On a coarser k-mesh that both codes took, VASP's gap with the supercell's PAW files differs from our DFT code's in HSE06 by +0.009 eV (+0.9%), and in DD-RSH-CAM by +0.058 eV (+5.8%). The conduction-band bottom is set by our DFT code's gap, so depths below it from VASP's cells would change by as much against VASP's own.", "DD-RSH-CAM's share of exact exchange comes from the electronic permittivity in r²SCAN, and wasn't made self-consistent. Fitted to the screening in the random-phase approximation on r²SCAN's bands, its inverse range is 1.22 Å⁻¹.", "The search can still miss a lower structure. In 91 settled defects of a random sample, twelve further random starting structures at each charge that they held lowered the least energy at some Fermi level by over 0.1 eV in 11, in r²SCAN's first supercell. The median of those falls was 0.4 eV (17% of the gap), and the largest 1.9 eV. Counting unstable charges too, 27 of 424 states fell by over 0.1 eV. This record's values include no such further random structures.", "At a charge of 0, the stage with random starts replaced the search's earlier state, for a gain of under 0.5 eV. That earlier state didn't go on to any larger supercell or hybrid, where it could be the lower. ", "To scale any error here, 0.1 eV is 9.1% of this crystal's gap in HSE06. The tests and other runs of ours that the methods' notes cite mostly used earlier builds of the programs."], "on r²SCAN": ["Aligned by the mean electrostatic potential, HSE06's valence-band top lies 0.21 eV below r²SCAN's, and its conduction-band bottom 0.11 eV above r²SCAN's, whose gap is 0.78 eV with the supercell's settings. Unless it is said below, a deep level stays put while those edges move, so its depth changes by that edge's shift.", "With r²SCAN, VASP also relaxed the states that are stable or nearly so in a larger supercell, of 128 atoms whose images lie 15.7 Å apart, and corrected them likewise. That changed their energies by +0.18 eV at +1, +0.25 eV at 0 and +0.20 eV at −1. In that cell they and the perfect crystal were last relaxed with four k-points in place of one, which by itself changed their energies by up to 0.22 eV. The results include those changes, while the structures and the relaxation that follows a capture are the first cell's. Any other charge takes the change of the nearest one that was repeated. Counting from the valence-band top, the first cell alone gave (+1/0) at 0.41 eV; (0/−1) at 0.71 eV. A still larger cell might move the formation energy by up to as much again, either way.", "At a charge of −1, it has 2 Si at 2.12 to 2.47 Å and 1 Ge at 2.48 Å, and one Ge atom has moved 1.2 Å away from it, and two Ge have formed a bond of 2.82 Å. At a charge of 0, with one unpaired electron and 55% of the atoms' spin on one P, it has 1 Si at 2.18 Å and 1 Ge at 2.22 Å, and one Si atom has moved 0.8 Å away from it. At a charge of +1, it has 3 Si at 2.32 to 2.36 Å and 3 Ge at 2.45 to 2.50 Å.", "These energies put the crystal 14 meV per atom above its competing phases of other formulas, which is within the functional's error, so it is taken as level with them, which narrows the chemical potentials' range or fixes them. From its element at 0 K, whatever else that would form, it costs 0.36 eV less.", "At a charge of +1 the defect can capture an electron from the conduction-band bottom, which frees 0.62 eV. The atoms then move, by 9.1 amu^½ Å in mass-weighted distance, and give 0.52 eV to phonons, so the emission peaks at 0.10 eV. Any error in HSE06's gap passes into these energies. So this capture's relaxation probably includes a step from one well to another, which one pair of parabolas doesn't describe, and no phonon energy, Huang–Rhys factor, barrier or width is given. By these energies so much of what the capture frees goes to phonons that it would hardly give light, so its peak is only for information. In our tests of an earlier version of this method in GaN, emission peaks were 0.15 to 0.9 eV too low, or 4 to 26% of its gap.", "These further numbers aren't settled. At a charge of 0 the search for a trapped hole found one that is bound by 0.61 eV, but only 24% of it lies on its leading atom. The distortion that traps the hole costs 0.13 eV, so that its light would peak at 0.35 eV.", "With the Fermi level at the valence-band top, the formation energy is 7.02 eV at a charge of −2 and 8.94 eV at −3. By these runs those charges are never stable, and in a larger cell the defect may not keep them.", "The charge 0 is stable by only 0.09 eV, which is within this method's error, so it may not be stable at all.", "The chemical potentials rest on energies at 0 K in r²SCAN, by our DFT code, of the elements, the host and any competing phases, each relaxed within its symmetry and searched for lower magnetic states in small cells. Those phases were picked from lists of known and predicted crystals by earlier calculations and learned potentials' estimates, so one may have been missed. Unmeasured cells that seem to be only the host with a little of the guest weren't counted."], "on HSE06": ["Our DFT code then relaxed the perfect cell and five of the defect's structures in HSE06, on the same lattice. The perfect cell's atoms hardly moved. The valence-band top is the perfect cell's highest level, moved by HSE06's step from its k-point to the true top, and the gap of 1.1 eV is HSE06's by our DFT code.", "At each structure's end our DFT code searched for a lower electronic state, with the net spin free. The atoms were held in that search, so it can miss a state that is lower only once they have moved. For the states that count it found none more than 0.03 eV lower.", "With r²SCAN, VASP also relaxed the states that are stable or nearly so in a larger supercell, of 128 atoms whose images lie 15.7 Å apart, and corrected them likewise. That changed their energies by +0.18 eV at +1, +0.25 eV at 0 and +0.20 eV at −1. In that cell they and the perfect crystal were last relaxed with four k-points in place of one, which by itself changed their energies by up to 0.22 eV. HSE06 wasn't run in that cell, and its energies at those charges are given the same changes. Any other charge takes the change of the nearest one that was repeated.", "As the Fermi level rises through the gap, the defect's charge goes from +1 to 0, then −1. (+1/0) lies 0.41 eV above the valence-band top and 0.68 eV below the conduction-band bottom. (0/−1) lies 0.68 eV above the valence-band top and 0.42 eV below the conduction-band bottom.", "Counting from the valence-band top, the study from r²SCAN's energies, in the same gap, has (+1/0) at 0.48 eV; (0/−1) at 0.66 eV.", "At a charge of −1, it has 2 Si at 2.12 to 2.47 Å and 1 Ge at 2.46 Å, and one Ge atom has moved 1.2 Å away from it, and two Ge have formed a bond of 2.85 Å. At a charge of 0, with one unpaired electron and 44% of the atoms' spin on one P, it has 1 Si at 2.18 Å and 1 Ge at 2.22 Å, and one Si atom has moved 0.8 Å away from it. At a charge of +1, it has 3 Si at 2.32 to 2.37 Å and 3 Ge at 2.45 to 2.49 Å.", "The defect's own relaxation in HSE06 gained 0.01 eV at +1, 0.01 eV at 0, 0.02 eV at −1, 0.01 eV at −2 and 0.01 eV at −3.", "At a charge of −1 the defect can capture a hole from the valence-band top, which frees 0.68 eV. Its luminescence isn't settled, since in one parabola the forces would account for under half of the relaxation within the cell (as where a bond forms or breaks, or more rarely where one k-point sets the two states' unlike orientations apart in energy). The atoms then move, by 10.5 amu^½ Å in mass-weighted distance. Any error in HSE06's gap passes into these energies. The two charges' structures weren't found in matching places and orientations, and copies that are alike in the crystal can differ in energy in this supercell at its one k-point. So the final state was relaxed again from its copy nearest the initial structure, and ended 0.08 eV higher."], "on DD-RSH-CAM": ["Our DFT code then relaxed the perfect cell and five of the defect's structures in DD-RSH-CAM, on the same lattice. The perfect cell's atoms hardly moved. The valence-band top is the perfect cell's highest level, moved by DD-RSH-CAM's step from its k-point to the true top, and the gap of 1.0 eV is DD-RSH-CAM's by our DFT code. DD-RSH-CAM's share of exact exchange falls from 100% at short range to 8% at long range, which is the inverse of the crystal's electronic permittivity, and is half way between at 0.4 Å.", "At each structure's end our DFT code searched for a lower electronic state, with the net spin free. The atoms were held in that search, so it can miss a state that is lower only once they have moved. For the states that count it found none more than 0.03 eV lower.", "With r²SCAN, VASP also relaxed the states that are stable or nearly so in a larger supercell, of 128 atoms whose images lie 15.7 Å apart, and corrected them likewise. That changed their energies by +0.18 eV at +1, +0.25 eV at 0 and +0.20 eV at −1. In that cell they and the perfect crystal were last relaxed with four k-points in place of one, which by itself changed their energies by up to 0.22 eV. DD-RSH-CAM wasn't run in that cell, and its energies at those charges are given the same changes. Any other charge takes the change of the nearest one that was repeated.", "As the Fermi level rises through the gap, the defect's charge goes from +1 to 0, then −1. (+1/0) lies 0.48 eV above the valence-band top and 0.53 eV below the conduction-band bottom. (0/−1) lies 0.59 eV above the valence-band top and 0.42 eV below the conduction-band bottom.", "Counting from the valence-band top, the study from r²SCAN's energies, in HSE06's gap of 1.1 eV, has (+1/0) at 0.48 eV; (0/−1) at 0.66 eV. That puts (+1/0) 0.62 eV and (0/−1) 0.43 eV below HSE06's conduction-band bottom.", "At a charge of −1, it has 2 Si at 2.12 to 2.47 Å and 1 Ge at 2.47 Å, and one Ge atom has moved 1.2 Å away from it, and two Ge have formed a bond of 2.84 Å. At a charge of 0, with one unpaired electron and 42% of the atoms' spin on one P, it has 1 Si at 2.19 Å and 1 Ge at 2.23 Å, and one Si atom has moved 0.8 Å away from it. At a charge of +1, it has 3 Si at 2.32 to 2.36 Å and 3 Ge at 2.45 to 2.50 Å.", "The defect's own relaxation in DD-RSH-CAM gained 0.00 eV at +1, 0.01 eV at 0, 0.01 eV at −1, 0.02 eV at −2 and 0.02 eV at −3.", "At a charge of +1 the defect can capture an electron from the conduction-band bottom, which frees 0.53 eV. The atoms then move, by 9.1 amu^½ Å in mass-weighted distance. Any error in DD-RSH-CAM's gap passes into these energies. With the atoms held, the captured electron's level lies near its band as the supercell's own run has that, which needn't be at the edge from which these energies count. So it may be mixed with that band's states, which would weaken the forces, and the relaxation energy, the phonons' energy, the Huang–Rhys factor, the barrier and any emission aren't settled. This hybrid's light, as it's calculated here, wasn't checked against measurement.", "The charge 0 is stable by only 0.05 eV, which is within this method's error, so it may not be stable at all."]}, "run_times": ["HSE06 single point, with a search for lower states, in our DFT code (54 atoms): 113 s on 8 vCPUs (AMD EPYC).", "HSE06 relaxation, with a search for lower states, in our DFT code, 2 runs (54 to 55 atoms): 66 to 226 s each on 8 vCPUs (AMD EPYC).", "HSE06 band edges of the host in our DFT code (2 atoms): 5 s on 16 vCPUs (AMD EPYC).", "HSE06 relaxation, with a search for lower states, in our DFT code, 5 runs (55 atoms): 11 to 23 s each on one H200.", "DD-RSH-CAM single point, with a search for lower states, in our DFT code (54 atoms): 104 s on 8 vCPUs (AMD EPYC).", "DD-RSH-CAM relaxation, with a search for lower states, in our DFT code (54 atoms): 64 s on 8 vCPUs (AMD EPYC).", "DD-RSH-CAM band edges of the host in our DFT code (2 atoms): 7 s on 16 vCPUs (AMD EPYC).", "DD-RSH-CAM relaxation, with a search for lower states, in our DFT code, 5 runs (55 atoms): 19 to 25 s each on one H200.", "HSE06 single point, with a search for lower states, in our DFT code (55 atoms): 16 s on one H200.", "DD-RSH-CAM single point, with a search for lower states, in our DFT code (55 atoms): 25 s on one H200.", "HSE06 single point of a reference in our DFT code (4 atoms): 9 s on 8 vCPUs (AMD EPYC).", "r²SCAN single point, with a search for lower states, in our DFT code, 4 runs (54 to 55 atoms): 34 to 62 s each on 8 vCPUs (AMD EPYC, Intel Xeon).", "r²SCAN single point of a reference in our DFT code (4 atoms): 3 s on 8 vCPUs (AMD EPYC).", "G₀W₀ of the host in our DFT code (2 atoms): 7 s on 16 vCPUs (AMD EPYC).", "G₀W₀ of a doped supercell in our DFT code, 2 runs (55 atoms): 49 to 53 s each on 16 vCPUs (Intel Xeon)."]}